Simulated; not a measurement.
{"formula": "AgCuS", "space_group": "Fddd", "property": "Bader charges", "method": {"name": "r²SCAN, with Bader's analysis of the density", "program": "our DFT code", "known_error": "In our tests on over 100 crystals, our DFT code's and VASP's mean charges of an element differed by 0.01 e in the median, and by about 0.3 e at most, in perchlorates, where our DFT code's match a calculation with all the electrons."}, "notes": ["A Bader charge is not an oxidation state: in a salt it's usually smaller, and in an alloy it also counts how the atoms share the space.", "Our own script averages the atoms' charges, and gives any maximum of the density on a bond between two like atoms of a non-metal or metalloid to those atoms.", "The remaining notes are on the crystal's structure and ground state.", "r²SCAN puts Cu's and Ag's filled d levels too high, so such a compound's gap is typically 0.6 to 1.1 eV too narrow, and can close."], "caution": "The crystal's structure or ground state is in some doubt; see the notes after the results.", "structure": {"origin_choice": 2, "cell": {"a": 9.049, "b": 9.897, "c": 10.071}, "sites": [["Ag", "16g", 0.125, 0.125, 0.4655], ["Cu", "16c", 0, 0, 0], ["S", "16e", 0.3854, 0.125, 0.125]], "relaxed_in": "r²SCAN", "starting_structure": "a calculated one from the Alexandria database"}, "values": {"mean_charges_e": {"Ag": 0.4, "Cu": 0.4, "S": -0.8}, "mean_basin_volumes_Å3": {"Ag": 19.5, "Cu": 15.8, "S": 21.1}}, "ground_state": {"method": "r²SCAN", "program": "our DFT code", "energy_above_hull_meV_per_atom": 58, "magnetic_order": "none"}, "notes_on_the_results": {"notes": ["The remaining notes are on the crystal's structure and ground state.", "Another structure of this formula, one from the Materials Project in space group Pnma, lies 41 meV per atom below the crystal."]}, "run_times": {"this_property": ["Our DFT code, r²SCAN single point with Bader charges (12 atoms, 6×6×6 k-mesh): 60 s on 4 vCPUs (Intel Xeon)."]}}